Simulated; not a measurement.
{"formula": "La2Pd4AlGe3", "space_group": "P-4m2", "property": "relaxed structure and formation energy", "method": {"name": "r²SCAN", "program": "dft", "known_error": "On alloys and other crystals with few anions or none in our tests, it missed measured formation enthalpies by 0.05 eV per atom and volumes by 1.5% on average. Its competing phases and elements may have used any of our builds. Put on one zero, their energies agreed within 0.13 meV per atom in nine of ten, but about one magnetic run in fifty ended in another state."}, "notes": ["A learned potential took the relaxation's first steps, and DFT finished it. No distortion of lower symmetry was looked for, except any that an order of spins or orbitals brings, so the crystal may be unstable against one.", "The hull is built from a list of measured and predicted phases of these elements, in the same method. Most of those were relaxed by a learned potential and then loosely by DFT, which in a few left the potential's cell as it was.", "In our tests the cohesive energies of 22 transition metals missed by 0.4 eV per atom on average, and a compound carries its elements' errors in proportion.", "The states at the Fermi level are averaged over about 0.1 eV.", "A label such as Pd1 counts that element's sites, in the structure's order.", "The formation energy is relative to double hcp La, fcc Pd (ferromagnetic in r²SCAN, unlike the real metal; the moments lower that metal by about 10 meV per Pd atom), fcc Al and diamond Ge.", "Our list of phases has no other structure of this formula, so none was compared."], "values": {"formation_energy_eV_per_atom": -0.909, "energy_above_hull_meV_per_atom": 31, "cohesive_energy_eV_per_atom": 4.86, "band_gap_eV": 0.0, "states_at_fermi_level_per_eV_per_atom": 0.57, "unenhanced_sommerfeld_coefficient_mJ_per_K2_per_mol_of_atoms": 1.35, "density_g_per_cm3": 8.1, "volume_Å3_per_atom": 19.43, "magnetic_order": "none", "dimensions_of_bonding": 3, "is_polar": false, "nearest_neighbours_Å": {"Pd–Ge": 2.51, "Pd–Al": 2.54, "La–Ge": 3.31}, "neighbours": {"La": "6 Ge (4 at 3.31 and 2 at 3.38 Å), 8 Pd (4 at 3.33 and 4 at 3.36 Å) and 2 Al at 3.38 Å [1 more Ge at 3.89 Å]", "Pd1 and Pd2": "4 Ge at 2.55 Å, 4 Pd at 3.07 Å and 4 La at 3.36 Å", "Pd3": "3 Ge (1 at 2.51 and 2 at 2.54 Å), 2 Al at 2.54 Å and 4 La at 3.33 Å", "Al": "4 Pd at 2.54 Å, 4 Ge at 3.07 Å and 4 La at 3.38 Å", "Ge1": "4 Pd at 2.54 Å, 4 Al at 3.07 Å and 4 La at 3.38 Å", "Ge2": "5 Pd (1 at 2.51 and 4 at 2.55 Å) and 4 La at 3.31 Å [1 more La at 3.89 Å]"}, "lowest_mixture_of_other_formulas": [{"formula": "La2Pd3Ge3", "space_group": "Pmmn", "share_of_atoms": 0.8, "formation_energy_eV_per_atom": -0.944, "structure_is_by_analogy": true}, {"formula": "PdAl", "space_group": "P2_13", "share_of_atoms": 0.2, "formation_energy_eV_per_atom": -0.926, "structure_is_from": "the Materials Project"}], "energy_above_that_mixture_meV_per_atom": 31}, "structure": {"cell": {"a": 4.343, "c": 10.303}, "sites": [["La", "2g", 0, 0.5, 0.2487], ["Pd", "1a", 0, 0, 0], ["Pd", "1b", 0.5, 0.5, 0], ["Pd", "2g", 0, 0.5, 0.6275], ["Al", "1c", 0.5, 0.5, 0.5], ["Ge", "1d", 0, 0, 0.5], ["Ge", "2g", 0, 0.5, 0.8711]], "relaxed_in": "r²SCAN", "before_relaxation": {"source": "a calculated one from the Alexandria database", "space_group": "P-4m2", "cell": {"a": 4.38, "c": 10.287}, "sites": [["La", "2g", 0, 0.5, 0.249], ["Pd", "1a", 0, 0, 0], ["Pd", "1b", 0.5, 0.5, 0], ["Pd", "2g", 0, 0.5, 0.6278], ["Al", "1c", 0.5, 0.5, 0.5], ["Ge", "1d", 0, 0, 0.5], ["Ge", "2g", 0, 0.5, 0.8717]]}}, "notes_on_the_results": {"notes": ["No lower state came from starting with parallel or opposed spins."]}, "run_times": {"relaxation_and_ground_state": ["The learned potential PET-MAD, first guess at the structure, which DFT may not use (10 atoms): 15 s on 4 vCPUs (AMD EPYC).", "r²SCAN single point, 9 runs (10 atoms): from 13 s (192 k-points, light settings) to 30 s (432 k-points) on 4 vCPUs (AMD EPYC), summing to 3.2 min.", "r²SCAN single point, 3 runs (20 atoms, spin-polarised, light settings): from 18 s (98 k-points) to 32 s (128 k-points) on 16 vCPUs (AMD EPYC), summing to 69 s.", "r²SCAN relaxation (10 atoms, 196 k-points, 5 steps): 25 s on 4 vCPUs (AMD EPYC).", "r²SCAN single point with band energies (10 atoms, 256 k-points, bands at 115 k-points): 16 s on 16 vCPUs (AMD EPYC).", "Together these used 38 vCPU-minutes."]}}